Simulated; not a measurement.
{"formula": "YSc3O6", "space_group": "P2_1/m", "property": "lattice thermal conductivity", "of": {"temperature_K": 300}, "method": {"name": "the phonons' Boltzmann equation with three-phonon, four-phonon and isotope scattering, and wave-like tunnelling between branches, on forces from r²SCAN", "program": "The DFT code, phono3py 4.13 and FourPhonon 1.3, with our own scripts for the force constants", "known_error": "In our test of r²SCAN near 300 K on 44 crystals that are bonded in three dimensions, it lay typically 13% above single crystals' measured values and 50% above polycrystals', and one in ten was off by a factor of 2."}, "notes": ["The crystal is taken as perfectly ordered, and any mixing of its elements on one kind of site, as in a solid solution, would usually lower the conductivity, and greatly if their masses differ widely.", "The conductivity is a mean over directions, for the perfect lattice as it is at 0 K, whether or not that survives to this temperature.", "The force constants were fitted to the forces in 70 randomly displaced supercells, with Born charges found by perturbation theory with r²SCAN.", "The strongest bonds set the cubic forces' share, which says little of a loosely held atom.", "The carriers' medians are weighted by the heat that each mode carries, and that of the free path needn't be the product of the other two. These medians follow whichever modes still carry the heat, so more scattering can raise them.", "Branches are counted from the lowest at each wavevector.", "The phonons' mesh has 325 wavevectors, and a listed mode's share of the heat is that of all its equivalent wavevectors together. The modes nearest Γ also stand for the longer waves that the mesh misses, so their shares, and those of the lowest frequencies, depend on the mesh.", "Tunnelling between branches is in the conductivity, and is left out of the shares of the heat and of the medians.", "The grains' walls are taken to scatter every phonon. The values by axis within one grain have the bulk crystal's tunnelling.", "An element's sites are numbered in the order in which the structure lists them.", "Wavevectors q are in the reciprocal axes of the conventional cell.", "The remaining notes are on the crystal's structure and ground state.", "The gap in r²SCAN is typically 20 to 30% too narrow, by our tests."], "structure": {"cell": {"a": 8.65, "b": 3.183, "c": 8.791, "beta": 108.04}, "sites": [["Y", "2e", 0.0567, 0.25, 0.1948], ["Sc", "2e", 0.1676, 0.25, 0.5907], ["Sc", "2e", 0.4519, 0.25, 0.3308], ["Sc", "2e", 0.677, 0.25, 0.0091], ["O", "2e", 0.1179, 0.25, 0.9559], ["O", "2e", 0.3975, 0.25, 0.5584], ["O", "2e", 0.465, 0.25, 0.102], ["O", "2e", 0.7219, 0.25, 0.7703], ["O", "2e", 0.7949, 0.25, 0.2573], ["O", "2e", 0.9243, 0.25, 0.5924]], "relaxed_in": "r²SCAN", "starting_structure": "a calculated one from the Alexandria database"}, "values": {"conductivity_W_per_m_K": 6.8, "conductivity_by_axis_W_per_m_K": {"a": 5.1, "b": 9.3, "c": 5.9}, "principal_conductivities_W_per_m_K": [5.0, 6.2, 9.3], "isotopically_pure_conductivity_W_per_m_K": 6.9, "conductivity_in_100_nm_grains_W_per_m_K": 5.2, "conductivity_by_axis_within_one_100_nm_grain_W_per_m_K": {"a": 3.6, "b": 7.6, "c": 4.2}, "frequency_below_which_heat_is_carried_in_100_nm_grains_cm-1": {"50%": 127, "90%": 289}, "percent_of_heat_by_the_lowest_three_branches_in_100_nm_grains": 46, "lattice_thermal_diffusivity_mm2_per_s": 2.5, "isochoric_heat_capacity_MJ_per_m3_K": 2.78, "heat_carriers": {"median_free_path_nm": 19, "median_speed_km_per_s": 3.8, "median_lifetime_ps": 4.7, "percent_of_heat_capacity_that_carries_half_the_heat": 1.0}, "frequency_below_which_heat_is_carried_cm-1": {"50%": 92, "90%": 256}, "percent_of_heat_by_frequency_cm-1": {"0 to 50": 15, "50 to 100": 39, "100 to 150": 15, "150 to 200": 12, "200 to 250": 9, "250 to 300": 4, "300 to 350": 2, "over 350": 5}, "percent_of_heat_by_branch": {"1": 15, "2": 26, "3": 18, "4": 5, "5": 3, "6": 3, "7 to 60": 30}, "modes_that_carry_the_most_heat": [{"branch": 3, "at": "q = (0, 1/13, 0)", "equivalent_wavevectors": 2, "frequency_cm-1": 70, "speed_km_per_s": 8.4, "lifetime_ps": 16, "percent_of_heat": 3.9}, {"branch": 3, "at": "q = (0, 0, 1/5)", "equivalent_wavevectors": 2, "frequency_cm-1": 69, "speed_km_per_s": 8.3, "lifetime_ps": 16, "percent_of_heat": 3.5}, {"branch": 2, "at": "q = (0, 0, 1/5)", "equivalent_wavevectors": 2, "frequency_cm-1": 37, "speed_km_per_s": 4.8, "lifetime_ps": 46, "percent_of_heat": 3.4}, {"branch": 2, "at": "q = (1/5, 1/13, 0)", "equivalent_wavevectors": 4, "frequency_cm-1": 59, "speed_km_per_s": 5.0, "lifetime_ps": 20, "percent_of_heat": 2.8}, {"branch": 3, "at": "q = (1/5, 0, 0)", "equivalent_wavevectors": 2, "frequency_cm-1": 67, "speed_km_per_s": 7.9, "lifetime_ps": 13, "percent_of_heat": 2.7}, {"branch": 2, "at": "q = (0, 1/13, 1/5)", "equivalent_wavevectors": 4, "frequency_cm-1": 55, "speed_km_per_s": 4.7, "lifetime_ps": 17, "percent_of_heat": 2.1}, {"branch": 2, "at": "q = (1/5, 0, 0)", "equivalent_wavevectors": 2, "frequency_cm-1": 35, "speed_km_per_s": 4.2, "lifetime_ps": 37, "percent_of_heat": 2.1}, {"branch": 3, "at": "q = (0, 1/13, 1/5)", "equivalent_wavevectors": 4, "frequency_cm-1": 92, "speed_km_per_s": 7.2, "lifetime_ps": 5.6, "percent_of_heat": 1.6}], "heat_capacity_weighted_anharmonic_linewidth_percent_of_frequency": 1.8, "cubic_forces_at_classical_thermal_displacements_percent_of_harmonic": 13, "four_phonon_percent_of_heat_carrying_phonons_scattering": 4, "tunnelling_percent_of_conductivity": 10}, "ground_state": {"method": "r²SCAN", "program": "dft", "energy_above_hull_meV_per_atom": 42, "magnetic_order": "none"}, "notes_on_the_results": {"notes": ["The direction of the lowest principal value lies 13° from a.", "The conductivity would be 4% higher without four-phonon scattering, and 1% lower in the relaxation-time approximation.", "Our own correction for the longest sound waves, which phono3py's mesh samples poorly, gives 14% of the conductivity.", "Tunnelling isn't calculated again for the mean values without four-phonon scattering, with one isotope of each element and in grains, but is held at 0.68 W/(m K).", "By the fitted force constants, the lowest optical mode at Γ is 94 cm⁻¹, moving the atoms mostly along b, with 47% of its kinetic energy on Sc (26% on Sc3 and 17% on Sc2), 35% on Y and 19% on O; and the lowest mode of the waves that double the cell, at q = (1/2, 0, 0), is 59 cm⁻¹, moving the atoms mostly along b, with 57% of its kinetic energy on Y, 22% on O and 21% on Sc (20% on Sc1).", "A separate calculation of its harmonic spectrum, by frozen waves, found no imaginary mode at its own wavevectors."]}, "run_times": {"this_property": ["Drawing of randomly displaced supercells: 2 s on 4 vCPUs (AMD EPYC).", "r²SCAN single point, 74 runs: from 9 s (80 atoms, 4 k-points) to 33 s (60 atoms, 2×2×2 k-mesh) on 16 vCPUs, summing to 19 min.", "r²SCAN DFPT permittivity and Born charges with their ground state (20 atoms, 48 k-points, further k-points of its own for the field's response): 3 s on one H100 GPU.", "phono3py and FourPhonon, phonon Boltzmann transport with three-phonon scattering and randomly sampled four-phonon processes, after a fit of force constants to given forces (20 atoms, 325 three-phonon q-points): 7.3 min on 16 vCPUs (AMD EPYC).", "Together these used 7.0 vCPU-hours and 3 s of an H100."]}}